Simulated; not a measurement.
{"material": "amorphous SiO₂/largely crystalline HfO₂ with an oxide layer of 75% Ge and 25% Mg", "family": "dipole layers between amorphous silica and largely crystalline hafnia", "design": {"dopant": "Mg", "codopant": "Ge", "share": 75}, "added_cations_1e14_per_cm2": {"Ge": 5.44, "Mg": 1.81}, "method": "Learned potentials made this structure. NEP89 quenched the two films, and PET-MAD relaxed them, and then, with every mass set to 25 u, melted the middle of the stack at 5000 K, held it at 3200 K for 4.5 ps, cooled it to 1400 K in 9 ps and then to 100 K, and relaxed it. r²SCAN at 500 eV (PAW, Γ point, dipole correction) then relaxed it for up to 12 steps, towards 0.12 eV/Å. Atoms tagged 0 stayed where the potentials put them, and those tagged 2 moved as one body. The undoped stacks' and crystalline oxides' values were calculated beforehand in the DFT code, with the same PAW files. A threshold shift is the vacuum step of a blank, which is the same stack with a layer of HfO₂, less this stack's.", "check_against_measurements": "This method missed its check: for six elements, differences between mean shifts were 0.32 V off, where 0.25 was allowed and predicting no change gives 0.44. That supports a large change's direction, and not its size. The other quantities are unchecked. No measured shift was compared for Ge.", "limits": "There is no silicon channel, gate metal or fixed charge, and the layer was put at the interface by hand. The potentials have no explicit long-range electrostatics. PET-MAD's energies favour large dipoles more than r²SCAN's do, so it probably exaggerates differences between layers. The slab's free faces can set its gap. The melt's height is fixed by an assumed volume for each oxide, which the added thickness mostly repeats.", "note": "This is one small glass. Its step scatters from glass to glass by 0.6 to 1.2 V, depending on the layer, so only the mean of many is a prediction. A state's shares are as the DFT code divides it among the atoms, and another division would give other shares.", "zero_of_the_shifts": "The blank only adds HfO₂ to HfO₂, which should shift nothing, yet its vacuum step lies 0.26 ± 0.05 V from that of the stack with no layer, for an unknown cause. So the zero of these shifts is unsure by about that much, and those from the blank were mostly more negative than the measured ones. This layer's mean shift is negative from the blank and positive from the stack with no layer, so the calculation doesn't show which way it moves a threshold.", "threshold_shift_of_all_cells_V": {"mean": -0.193, "standard_error": 0.07, "cells": 127, "mean_from_the_stack_with_no_layer": 0.063}, "r2SCAN": {"vacuum_step_hafnia_less_silica_eV": -1.317, "slab_gap_eV": 3.691, "highest_filled_state_shares": {"Si": 0.0, "O": 0.95, "Hf": 0.01, "Mg": 0.01, "Ge": 0.02}, "lowest_empty_state_shares": {"Si": 0.04, "O": 0.58, "Hf": 0.07, "Mg": 0.02, "Ge": 0.29}, "threshold_shift_V": -0.548, "largest_force_left_eV_per_angstrom": 0.307, "dopants": {"Ge": {"effective_coordination_number": 4.14, "oxygen_bond_angstrom": 1.779, "share_of_its_oxygens_on_Si": 0.5, "share_of_its_oxygens_on_Hf": 0.25}, "Mg": {"effective_coordination_number": 4.47, "oxygen_bond_angstrom": 2.066, "share_of_its_oxygens_on_Si": 0.2, "share_of_its_oxygens_on_Hf": 0.8}}, "Si_O_Si_bridges": 41, "oxygens_on_one_Si": 14, "O_O_bonds": 0}, "structure_from_the_learned_potentials": {"cell_angstrom": [10.5, 10.5, 29.0], "elements": "Si O O O O Si O Si O O O O O O O O Si O O O O Si Si O Si Si Si Si O O O O O O O O O Si O O O Si Si O O O Si O Si Si Si Si O O Si O O O O O O O Si Si O O Si Si O Si O O O O O O O Hf O O O O O O Hf Hf Hf Hf Hf Hf Hf O O Hf Hf Hf Hf Hf Hf Hf Hf Hf Hf O O O O O Hf O O O Hf O O Hf O O O O O O O O O O O O O Hf O O Hf O O O O O Hf O O O O O O O O Mg O O O O Ge O Ge O Ge Ge O Ge Mg O O Ge O O", "tags": "0000011001100101111111111000100010000001101111100111010010010100111111102211121211121211122221211111122122122111212211122212221222112222111221121111111111111111111111", "positions_angstrom": [[9.438, 1.567, 7.406], [3.667, 6.087, 7.565], [10.252, 8.343, 5.785], [7.912, 2.169, 7.559], [0.241, 3.894, 8.687], [0.816, 6.964, 11.327], [2.346, 1.276, 15.06], [0.986, 3.529, 7.314], [6.335, 0.138, 7.32], [7.278, 5.482, 11.0], [1.861, 2.236, 10.247], [3.45, 8.221, 9.089], [4.907, 9.695, 5.428], [5.416, 1.056, 11.447], [9.073, 8.654, 8.285], [2.899, 1.837, 12.551], [2.896, 2.881, 11.313], [6.752, 9.908, 12.741], [1.081, 5.833, 10.215], [3.167, 8.214, 14.122], [2.16, 7.734, 11.701], [6.437, 6.814, 10.799], [7.097, 10.417, 16.68], [8.099, 7.347, 13.629], [10.27, 5.014, 9.694], [6.342, 1.71, 7.675], [2.511, 9.424, 8.498], [1.383, 8.343, 5.989], [9.374, 9.472, 13.153], [2.467, 2.821, 7.436], [5.47, 8.047, 7.369], [5.261, 2.635, 6.859], [7.095, 3.072, 11.571], [9.355, 0.16, 6.625], [1.267, 4.969, 6.639], [10.402, 2.577, 6.55], [9.43, 6.233, 9.025], [3.481, 10.419, 5.84], [10.253, 1.352, 8.8], [1.749, 10.243, 9.633], [5.355, 6.588, 9.617], [2.72, 5.62, 6.319], [3.515, 1.808, 14.044], [9.481, 4.21, 10.873], [6.079, 2.07, 9.227], [4.069, 9.519, 12.133], [5.264, 0.002, 12.624], [7.583, 8.795, 6.04], [6.082, 9.27, 6.505], [5.809, 2.433, 10.759], [2.718, 8.869, 12.722], [9.023, 7.702, 9.584], [2.229, 6.995, 5.555], [10.422, 0.633, 11.28], [9.071, 9.065, 6.696], [2.196, 9.582, 5.27], [10.28, 1.304, 13.779], [1.453, 8.596, 7.595], [3.56, 4.339, 5.652], [7.548, 7.89, 10.261], [3.37, 10.364, 7.48], [10.134, 7.947, 10.788], [4.518, 7.212, 8.378], [3.714, 2.834, 6.339], [5.523, 0.294, 16.592], [0.775, 3.769, 14.469], [0.008, 0.037, 12.786], [8.119, 4.35, 11.762], [4.393, 3.273, 10.809], [0.801, 1.021, 9.985], [0.349, 6.017, 12.657], [3.457, 1.497, 5.409], [0.269, 9.83, 21.703], [3.774, 2.056, 21.912], [0.236, 3.797, 18.195], [3.33, 3.99, 17.716], [7.609, 1.233, 17.509], [7.272, 0.584, 23.292], [5.519, 3.494, 19.746], [7.268, 9.83, 21.705], [7.86, 3.787, 17.936], [2.913, 6.381, 16.6], [2.096, 3.428, 20.007], [5.52, 6.991, 23.723], [7.292, 4.826, 19.531], [3.772, 0.582, 23.291], [9.064, 7.414, 18.254], [7.207, 10.221, 19.71], [1.926, 7.769, 18.163], [2.02, 8.421, 22.188], [9.021, 3.174, 22.208], [9.019, 4.548, 23.677], [2.022, 1.734, 23.727], [5.62, 7.707, 18.442], [5.521, 8.421, 22.188], [0.108, 9.957, 19.638], [9.229, 2.345, 18.409], [5.351, 2.044, 17.898], [4.054, 4.754, 15.838], [3.758, 4.72, 19.62], [1.869, 2.494, 18.106], [7.27, 5.84, 23.302], [3.77, 5.841, 23.302], [5.889, 8.622, 20.083], [9.02, 6.99, 23.723], [5.519, 9.795, 23.655], [6.266, 8.478, 14.838], [2.018, 4.548, 23.677], [5.522, 3.172, 22.209], [2.257, 6.068, 19.536], [9.011, 5.992, 19.753], [0.737, 1.226, 19.045], [0.27, 5.84, 23.301], [5.605, 3.701, 16.65], [3.768, 4.58, 21.723], [0.271, 0.584, 23.291], [1.485, 9.888, 12.968], [7.219, 6.408, 17.945], [3.935, 8.511, 17.956], [0.269, 4.582, 21.721], [5.52, 4.549, 23.676], [7.271, 4.582, 21.722], [1.75, 8.746, 19.926], [0.271, 2.059, 21.912], [9.023, 9.793, 23.656], [2.019, 6.99, 23.721], [3.467, 1.317, 17.707], [3.771, 7.304, 21.906], [0.27, 7.304, 21.904], [9.021, 8.419, 22.188], [8.077, 10.225, 15.42], [8.957, 3.43, 20.118], [2.022, 3.173, 22.208], [9.022, 1.733, 23.73], [7.27, 7.303, 21.905], [7.272, 2.058, 21.913], [1.991, 8.767, 16.343], [7.238, 9.136, 17.786], [0.392, 5.095, 19.638], [5.523, 1.733, 23.73], [2.022, 9.795, 23.656], [10.455, 8.925, 17.949], [8.922, 8.623, 19.987], [3.766, 9.829, 21.703], [5.287, 6.023, 19.457], [2.722, 5.711, 14.282], [0.296, 6.469, 18.072], [3.589, 10.041, 16.654], [0.276, 1.948, 16.635], [8.516, 4.773, 13.298], [4.738, 0.746, 14.001], [8.735, 5.872, 15.86], [0.728, 2.061, 14.982], [5.709, 7.086, 12.255], [1.574, 4.834, 13.335], [8.915, 0.758, 19.706], [6.259, 6.999, 13.929], [9.382, 6.163, 14.296], [3.835, 3.295, 14.533], [2.1, 7.325, 15.247], [7.187, 4.901, 16.402], [5.726, 5.738, 15.004], [5.755, 0.919, 19.465], [7.812, 9.247, 13.968], [2.279, 4.252, 11.892], [0.348, 7.06, 14.932]]}, "structure_after_r2SCAN": {"cell_angstrom": [10.5, 10.5, 29.0], "elements": "Si O O O O Si O Si O O O O O O O O Si O O O O Si Si O Si Si Si Si O O O O O O O O O Si O O O Si Si O O O Si O Si Si Si Si O O Si O O O O O O O Si Si O O Si Si O Si O O O O O O O Hf O O O O O O Hf Hf Hf Hf Hf Hf Hf O O Hf Hf Hf Hf Hf Hf Hf Hf Hf Hf O O O O O Hf O O O Hf O O Hf O O O O O O O O O O O O O Hf O O Hf O O O O O Hf O O O O O O O O Mg O O O O Ge O Ge O Ge Ge O Ge Mg O O Ge O O", "tags": "0000011001100101111111111000100010000001101111100111010010010100111111102211121211121211122221211111122122122111212211122212221222112222111221121111111111111111111111", "positions_angstrom": [[9.438, 1.567, 7.406], [3.667, 6.087, 7.565], [10.252, 8.343, 5.785], [7.912, 2.169, 7.559], [0.241, 3.894, 8.687], [0.87, 6.949, 11.289], [2.37, 1.011, 14.932], [0.986, 3.529, 7.314], [6.335, 0.138, 7.32], [7.168, 5.334, 10.868], [1.79, 2.25, 10.316], [3.45, 8.221, 9.089], [4.907, 9.695, 5.428], [5.327, 0.922, 11.342], [9.073, 8.654, 8.285], [2.89, 1.884, 12.573], [2.894, 2.899, 11.31], [6.763, 9.974, 12.736], [1.103, 5.813, 10.169], [2.883, 8.133, 14.258], [2.235, 7.684, 11.69], [6.439, 6.741, 10.786], [6.939, 10.551, 16.726], [7.887, 7.271, 13.967], [10.269, 5.013, 9.686], [6.342, 1.71, 7.675], [2.511, 9.424, 8.498], [1.383, 8.343, 5.989], [9.235, 9.339, 13.137], [2.467, 2.821, 7.436], [5.47, 8.047, 7.369], [5.261, 2.635, 6.859], [7.078, 2.949, 11.555], [9.355, 0.16, 6.625], [1.267, 4.969, 6.639], [10.402, 2.577, 6.55], [9.43, 6.233, 9.025], [3.481, 10.419, 5.84], [10.253, 1.352, 8.8], [1.743, 10.258, 9.63], [5.358, 6.599, 9.6], [2.72, 5.62, 6.319], [3.508, 1.818, 14.058], [9.454, 4.183, 10.827], [6.075, 2.02, 9.216], [4.03, 9.492, 12.407], [5.256, 0.02, 12.656], [7.583, 8.795, 6.04], [6.082, 9.27, 6.505], [5.784, 2.332, 10.744], [2.635, 8.796, 12.809], [9.052, 7.701, 9.59], [2.229, 6.995, 5.555], [10.357, 0.611, 11.31], [9.071, 9.065, 6.696], [2.196, 9.582, 5.27], [10.188, 1.046, 13.937], [1.453, 8.596, 7.595], [3.56, 4.339, 5.652], [7.598, 7.807, 10.329], [3.37, 10.364, 7.48], [10.214, 7.969, 10.735], [4.518, 7.212, 8.378], [3.714, 2.834, 6.339], [5.327, 0.356, 16.57], [0.644, 3.538, 14.027], [-0.116, -0.09, 12.79], [8.06, 4.273, 11.669], [4.396, 3.202, 10.777], [0.763, 1.006, 10.022], [0.375, 6.042, 12.593], [3.457, 1.497, 5.409], [-0.075, 10.152, 21.879], [3.429, 2.378, 22.087], [-0.121, 3.937, 18.273], [3.124, 4.093, 17.89], [7.44, 1.45, 17.384], [6.928, 0.906, 23.468], [5.196, 3.885, 20.204], [6.924, 10.152, 21.881], [7.356, 3.961, 18.237], [2.586, 6.432, 16.727], [1.727, 3.684, 20.15], [5.176, 7.313, 23.899], [6.859, 5.112, 19.748], [3.427, 0.905, 23.466], [8.709, 7.68, 18.544], [6.857, 10.474, 19.882], [1.56, 7.941, 18.316], [1.676, 8.744, 22.363], [8.676, 3.497, 22.383], [8.674, 4.871, 23.852], [1.677, 2.056, 23.903], [5.282, 7.983, 18.502], [5.176, 8.743, 22.363], [-0.202, 10.217, 19.798], [8.838, 2.612, 18.612], [5.042, 2.068, 17.707], [3.763, 4.852, 15.94], [3.418, 4.918, 19.791], [1.591, 2.667, 18.144], [6.925, 6.163, 23.478], [3.425, 6.163, 23.477], [5.521, 8.879, 20.182], [8.675, 7.312, 23.898], [5.174, 10.117, 23.83], [5.947, 8.593, 14.694], [1.674, 4.871, 23.852], [5.177, 3.495, 22.384], [1.905, 6.273, 19.646], [8.632, 6.244, 19.97], [0.368, 1.438, 19.055], [-0.074, 6.162, 23.476], [5.331, 3.784, 16.687], [3.424, 4.903, 21.898], [-0.073, 0.906, 23.466], [1.361, 9.77, 12.907], [6.955, 6.696, 17.968], [3.578, 8.711, 17.97], [-0.075, 4.904, 21.897], [5.176, 4.871, 23.852], [6.926, 4.905, 21.897], [1.429, 9.0, 20.071], [-0.074, 2.381, 22.088], [8.679, 10.116, 23.831], [1.675, 7.312, 23.897], [3.144, 1.401, 17.656], [3.426, 7.626, 22.082], [-0.075, 7.626, 22.08], [8.676, 8.742, 22.364], [7.907, 10.103, 15.525], [8.712, 3.717, 20.292], [1.678, 3.495, 22.383], [8.677, 2.055, 23.905], [6.926, 7.626, 22.08], [6.928, 2.381, 22.089], [1.544, 8.758, 16.392], [6.976, 9.386, 17.965], [0.014, 5.242, 19.756], [5.179, 2.055, 23.906], [1.677, 10.118, 23.832], [10.14, 9.134, 18.149], [8.579, 8.934, 20.198], [3.421, 10.151, 21.878], [4.939, 6.251, 19.406], [2.437, 5.63, 14.439], [-0.103, 6.659, 18.244], [3.119, 10.14, 16.552], [0.49, 2.23, 16.496], [8.425, 4.78, 13.166], [4.878, 0.971, 13.949], [8.58, 5.212, 15.83], [0.802, 1.98, 14.843], [5.707, 6.987, 12.242], [1.504, 4.813, 13.23], [8.554, 1.01, 19.837], [6.024, 7.024, 13.972], [9.121, 5.949, 14.405], [3.569, 3.257, 14.745], [1.738, 7.286, 15.356], [6.883, 5.012, 16.584], [5.439, 5.834, 15.105], [5.555, 1.3, 19.421], [7.684, 9.203, 14.015], [2.443, 4.338, 11.878], [0.015, 6.92, 14.988]]}, "run_times": ["melt and quench of 2 cells with the learned potential PET-MAD, 64 runs (166 atoms): 1,960 to 6,501 s each on 4 vCPUs (AMD EPYC, Intel Xeon).", "r²SCAN relaxation, 128 runs (166 atoms): 92 to 930 s each on 16 vCPUs (AMD EPYC, Intel Xeon).", "HSE06 single point, 4 runs (166 atoms): 463 to 975 s each on 16 vCPUs (AMD EPYC, Intel Xeon)."]}